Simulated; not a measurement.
{"formula": "Pd2TiIn", "space_group": "Fm-3m", "property": "optical response and colour of a metal", "method": {"name": "r²SCAN", "program": "dft", "known_error": "In our tests on 21 metals, its reflectance near 633 nm missed the measured one by 4 percentage points in the median, but by 19 to 28 in copper, TiN and AuAl₂, and in an earlier test by 38 in VN."}, "notes": ["The spectrum is that of independent particles, without local fields or spin–orbit coupling. The free electrons' damping isn't calculated, but taken as 0.1 eV. The transitions between bands are smeared by 0.1 eV, and their lifetimes, which would smooth peaks and dips, are left out.", "A reflectance is a flat surface's at normal incidence, and the colour is that of its mirror reflection in daylight. They and ε are means over polarisations. The film is free-standing and has that mean ε, and the sunlight is AM1.5G. The sphere is far smaller than the wavelength, and a value for a range is a mean over photon energy. The dip is the lowest clear local minimum from 390 to 750 nm, and its place is only rough.", "The lowest plasmon is taken as the first energy at which ε₁ rises through zero with an ε₂ under 2, or under 5 if that zero is sharp. The strongest peak of energy loss can lie far higher. Over 8 eV ε₁ often grazes zero, so the plasmon can be many eV wide, and another zero could have counted. Its energy hasn't been tested against measurement."], "caution": "The crystal's structure or ground state is in some doubt; see the notes after the results.", "structure": {"cell": {"a": 6.401}, "sites": [["Pd", "8c", 0.25, 0.25, 0.25], ["Ti", "4a", 0, 0, 0], ["In", "4b", 0.5, 0.5, 0.5]], "relaxed_in": "r²SCAN", "starting_structure": "a calculated one from the Materials Cloud three-dimensional crystals database, as copied in the data set Massive Atomic Diversity"}, "values": {"unscreened_plasma_energy_of_free_electrons_eV": 3.9, "lowest_plasmon_eV": 12.33, "interband_onset_eV": null, "reflectance_percent": {"450 nm": 37, "550 nm": 53, "633 nm": 45, "650 nm": 45}, "permittivity_at_633_nm": {"ε1": 5.9, "ε2": 16}, "dip_in_reflectance": {"wavelength_nm": 440, "reflectance_percent": 36}, "interband_ε2": {"0.5 eV": 43, "0.75 eV": 49, "1 eV": 30, "1.25 eV": 18, "1.5 eV": 18, "2 eV": 16, "3 eV": 12, "5 eV": 7.3}, "colour_CIELAB": {"L*": 76, "a*": -9, "b*": 12, "C*": 15}, "sunlight_absorbed_by_an_opaque_piece_percent": 46, "daylight_through_a_10_nm_film_percent": 25, "absorption_of_a_small_sphere_in_water_um2_per_um3": {"400 to 700 nm": 15, "700 to 1350 nm": 6.9}, "mean_interband_ε2_from_800_to_2500_nm": 31}, "ground_state": {"method": "r²SCAN", "program": "dft", "energy_above_hull_meV_per_atom": 0, "magnetic_order": "none"}, "notes_on_the_results": {"notes": ["The mean ε₁ first rises through zero at 1.40 eV, but with an ε₂ of 17 that is too damped to count as a plasmon. The lowest zero that is sharp, or has little loss, is the plasmon at 12.33 eV.", "Up to 8 eV, the mean ε₂ of the transitions between bands has local peaks of 21 at 2.2 eV and 19 at 3.8 eV. It is already over 1 at 0.3 eV, the lowest energy that is looked at, so no onset is given. A clear window, in which it stays under 1 just above the plasmon, is looked for only where the plasmon lies under 5 eV.", "Between 0.5 and 5 eV, a small sphere of it in water absorbs with its most prominent peak at 4.80 eV, where its cross-section for each volume is 84 μm² per μm³ and ε is −2.7 + 6.1i. The sphere's plasmon needs ε₁ near −3.5 and a small ε₂.", "The remaining notes are on the crystal's structure and ground state.", "Learned potentials relaxed some other structures of this formula and put them higher, and DFT didn't calculate them, so one may still be lower."]}, "run_times": {"this_property": ["r²SCAN single point with independent-particle optics (4 atoms, 1,024 k-points, 36 empty bands): 90 s on 4 vCPUs (Intel Xeon)."]}}